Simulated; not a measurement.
{"formula": "MgAg6Sn", "space_group": "P4/mmm", "property": "orbital make-up of the electronic states", "method": {"name": "r²SCAN, with Löwdin's projections of the states", "program": "our DFT code", "known_error": "In our tests on 61 crystals, our DFT code and VASP agreed within 0.05 eV on a centre and 1 point on a share nine times in ten, but another choice of orbitals often changes a share by 10 to 60% of itself, and typically moves a centre by 0.1 eV, or by 0.3 for an early metal's d and 0.7 for a metal's p."}, "notes": ["Our DFT code projects the states on free atoms' orbitals, made orthogonal by Löwdin's method, and our own script averages over energy, so counts and shares are approximate.", "A shell's centre is the mean energy of the middle 80% of its filled states, over all its element's atoms, and its marks are the means around their 10% and 90% points. Its count includes its share of the bonds, so a formally empty shell has one too.", "Energies are from the Fermi level, and states are counted down to −12 eV, or −17 for Sn 5s and Sn 5p. A shell may have gaps between its marks, so its centre is a mean and needn't be a level. Weight in a distant band can pull a mark far out, and the centre too.", "Densities of states are of both spins, and are converged to about 5%, except beside narrow peaks and in dips. Those at the Fermi level are averaged over about 0.1 eV, so beside a steep edge they take in its tail.", "These states are calculated without spin–orbit coupling, which would split Sn 5p.", "The remaining notes are on the crystal's structure and ground state.", "r²SCAN puts grey tin, the reference for Sn, about 0.1 eV per atom too far below white tin, the metal (against the real difference in Mehl et al., arXiv:2010.07168). So a metal's formation energy can be about 0.1 eV too high for each Sn atom, as our fit to measured intermetallics also finds, with a wide scatter. That changes its energy above the hull only where elemental Sn is a competing phase."], "caution": "Some of these results are doubtful; see the notes after them.", "structure": {"cell": {"a": 5.86, "c": 4.218}, "sites": [["Mg", "1a", 0, 0, 0], ["Ag", "2f", 0, 0.5, 0], ["Ag", "4k", 0.2453, 0.2453, 0.5], ["Sn", "1c", 0.5, 0.5, 0]], "relaxed_in": "r²SCAN", "starting_structure": "a calculated one from the Alexandria database"}, "values": {"filled_shells": {"Ag 4d": {"electrons_per_atom": 9.9, "centre_eV": -5.16, "lower_mark_eV": -6.3, "upper_mark_eV": -4.0}, "Sn 5s": {"electrons_per_atom": 1.7, "centre_eV": -7.63, "lower_mark_eV": -9.6, "upper_mark_eV": -2.1}, "Sn 5p": {"electrons_per_atom": 3.3, "centre_eV": -3.4, "lower_mark_eV": -6.6, "upper_mark_eV": -0.6}}, "states_at_the_fermi_level_per_eV_per_atom": 0.3, "mean_states_per_eV_per_atom_in_ranges_from_the_fermi_level": {"−1.5 to 0 eV": 0.28, "−0.3 to 0 eV": 0.28, "0 to 0.3 eV": 0.31, "0 to 1.5 eV": 0.27}, "shares_at_the_fermi_level_percent": {"Sn 5p": 26, "Ag 4d": 11, "Sn 5s": 4, "the rest": 60}, "states_at_the_fermi_level_per_eV_per_atom_of_its_element": {"Ag 4d": 0.043, "Sn 5s": 0.09, "Sn 5p": 0.61}}, "ground_state": {"method": "r²SCAN", "program": "our DFT code", "energy_above_hull_meV_per_atom": 27, "magnetic_order": "none"}, "notes_on_the_results": {"notes": ["Within 1.5 eV of the Fermi level the density of states, per eV and atom and averaged over about 0.1 eV, is highest (0.36) at −1.10 eV. Within 1.5 eV of the Fermi level it is lowest (0.22) at +1.40 eV.", "The rest of the states lies in shells that aren't named, such as most elements' outer s, or in no orbital, as between the atoms. At the Fermi level it is so large that the named shells are a poor description. Most metals' empty p shells aren't projected on, so their neighbours' counts and shares take in part of that weight."]}, "run_times": {"this_property": ["Our DFT code, r²SCAN single point with density of states (8 atoms, 324 k-points, 1,936-point k-mesh for the density of states): 46 s on 4 vCPUs (AMD EPYC)."]}}